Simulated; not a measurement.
{"formula": "GdFeSb3", "space_group": "Pbcm", "property": "Mössbauer parameters", "of": {"nucleus": "121Sb"}, "method": {"name": "r²SCAN", "program": "dft", "known_error": "In our tests its isomer shifts missed 16 measured ones by 0.5 mm/s on average, and its quadrupole couplings missed 83 measured ones of various elements, three of them Sb's, by 10% in the median."}, "notes": ["The parameters are for atoms at rest. Velocities are for the γ ray of 37.13 keV. The coupling is eQVzz, for the ground level's tabulated quadrupole moment Q of −543 mb (Stone, IAEA, INDC(NDS)-0833, 2021). A site's number counts its element's sites in the structure's order.", "The hyperfine field rests on the calculated magnetic order, leaves out its orbital and dipolar parts, and isn't given as a value. At Sb in Pd₂MnSb it was 15% too large (Phys. Rev. C 13, OSTI 7362589).", "The isomer shift is against InSb, from the density at the nucleus by a straight line that is fitted to the measured shifts of 16 sites. In our tests that line put InSb itself at +0.47 mm/s, and not at zero. How well it ranks similar crystals hasn't been tested.", "Spin–orbit coupling is left out, which can move the gradients at and beside Gd and Sb. In our tests it moved some heavy elements' by next to nothing, and Bi's in Bi₂Se₃ by over half.", "The gradients are those of the magnetic state, whose order, uneven filling of the orbitals or slight distortion can give a site a gradient or an asymmetry that the structure's symmetry forbids.", "The remaining notes are on the crystal's structure and ground state.", "r²SCAN puts the magnetic metals Cr, Fe and Co too low in energy beside many of their compounds, so one that has been made can seem unstable, most of all where that element is among its competing phases.", "r²SCAN can give a metal moments that are too large, or that the real one lacks, and can choose the wrong order."], "structure": {"cell": {"a": 12.722, "b": 6.245, "c": 12.113}, "sites": [["Gd", "4c", 0.197, 0.25, 0], ["Gd", "4d", 0.1895, 0.7173, 0.25], ["Fe", "8e", 0.3987, 0.5493, 0.6454], ["Sb", "4c", 0.4687, 0.25, 0], ["Sb", "4c", 0.7281, 0.25, 0], ["Sb", "4d", 0.2723, 0.2248, 0.25], ["Sb", "4d", 0.4344, 0.5865, 0.25], ["Sb", "8e", 0.0032, 0.5143, 0.6234]], "relaxed_in": "r²SCAN", "starting_structure": "a measured one from the Crystallography Open Database"}, "values": {"sites": {"Sb1": {"isomer_shift_mm_per_s": -0.9, "quadrupole_coupling_mm_per_s": -2.7, "Vzz_1e21_V_per_m2": 6.17, "asymmetry": 0.2, "Vzz_axis": "at 59° to its shortest bond (to Fe)", "contact_hyperfine_field_T": null}, "Sb2": {"isomer_shift_mm_per_s": 0.6, "quadrupole_coupling_mm_per_s": -7.61, "Vzz_1e21_V_per_m2": 17.4, "asymmetry": 0.4, "Vzz_axis": "along a", "contact_hyperfine_field_T": null}, "Sb3": {"isomer_shift_mm_per_s": 0.61, "quadrupole_coupling_mm_per_s": -10.54, "Vzz_1e21_V_per_m2": 24.0, "asymmetry": 0.29, "Vzz_axis": "at 90° to its shortest bond (to Fe)", "contact_hyperfine_field_T": null}, "Sb4": {"isomer_shift_mm_per_s": -0.58, "quadrupole_coupling_mm_per_s": 7.64, "Vzz_1e21_V_per_m2": -17.4, "asymmetry": 0.44, "Vzz_axis": "at 35° to its shortest bond (to Fe)", "contact_hyperfine_field_T": null}, "Sb5": {"isomer_shift_mm_per_s": -1.12, "quadrupole_coupling_mm_per_s": 15.32, "Vzz_1e21_V_per_m2": -34.9, "asymmetry": 0.04, "Vzz_axis": "along a", "contact_hyperfine_field_T": null}}, "mean_isomer_shift_mm_per_s": -0.42}, "ground_state": {"method": "r²SCAN", "program": "dft", "energy_above_hull_meV_per_atom": 58, "magnetic_order": "antiferromagnetic"}, "notes_on_the_results": {"notes": ["At Sb1 the calculation gives a contact hyperfine field of size 45.6 T.", "At Sb2 the calculation gives a contact hyperfine field of size 8.1 T.", "At Sb3 the calculation gives a contact hyperfine field of size 0.8 T.", "At Sb4 the calculation gives a contact hyperfine field of size 7.9 T.", "At Sb5 the calculation gives a contact hyperfine field of size 1.7 T.", "By Löwdin's projections, Sb3's valence shell holds 1.61 s and 3.72 p electrons, of which the p orbital along the axis of Vzz holds 1.08 electrons, and the two across it 1.32 each on average; Sb4's valence shell holds 1.71 s and 3.44 p electrons, of which the p orbital along the axis of Vzz holds 1.26 electrons, and the two across it 1.09 each on average; Sb5's valence shell holds 1.66 s and 3.40 p electrons, of which the p orbital along the axis of Vzz holds 1.37 electrons, and the two across it 1.01 each on average. These counts move charge from anions to cations, so they compare only between sites with like neighbours, and to about 0.03 electron. In our tests such counts followed large changes of a gradient, but not always those of about 10%. In a few test crystals an s electron was worth about −19 mm/s of shift, and a p electron +1."]}, "run_times": {"this_property": ["r²SCAN single point with electric field gradients, 2 runs (80 atoms, spin-polarised): 9.1 min (30 k-points) and 77 min (56 k-points) on 32 vCPUs (Intel Xeon).", "r²SCAN single point (80 atoms, 48 k-points, spin-polarised): 32 min on 32 vCPUs (Intel Xeon).", "Together these used 63 vCPU-hours."]}}